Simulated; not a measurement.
{"formula": "CaBi5", "space_group": "Cmmm", "property": "optical response and colour of a metal", "method": {"name": "r²SCAN+rVV10", "program": "dft", "known_error": "In our tests on 21 metals, its reflectance near 633 nm missed the measured one by 4 percentage points in the median, but by 19 to 28 in copper, TiN and AuAl₂, and in an earlier test by 38 in VN."}, "notes": ["The spectrum is that of independent particles, without local fields or spin–orbit coupling. The free electrons' damping isn't calculated, but taken as 0.1 eV. The transitions between bands are smeared by 0.1 eV, and their lifetimes, which would smooth peaks and dips, are left out.", "A reflectance is a flat surface's at normal incidence, and the colour is that of its mirror reflection in daylight. They and ε are means over polarisations. The film is free-standing and has that mean ε, and the sunlight is AM1.5G. The sphere is far smaller than the wavelength, and a value for a range is a mean over photon energy.", "The lowest plasmon is taken as the first energy at which ε₁ rises through zero with an ε₂ under 2, or under 5 if that zero is sharp. The strongest peak of energy loss can lie far higher. Over 8 eV ε₁ often grazes zero, so the plasmon can be many eV wide, and another zero could have counted. Its energy hasn't been tested against measurement."], "values": {"unscreened_plasma_energy_of_free_electrons_eV": 5.2, "least_unscreened_plasma_energy_over_polarisations_eV": 4.49, "polarisation_of_plasmon_and_onset": "along a", "lowest_plasmon_eV": 13.88, "interband_onset_eV": null, "reflectance_percent": {"450 nm": 73, "550 nm": 75, "633 nm": 73, "650 nm": 72}, "permittivity_at_633_nm": {"ε1": -18, "ε2": 29}, "interband_ε2": {"0.5 eV": 133, "0.75 eV": 101, "1 eV": 68, "1.25 eV": 45, "1.5 eV": 34, "2 eV": 28, "3 eV": 11, "5 eV": 4.0}, "plasmonic_quality_−ε1/ε2_at_633_nm": 0.64, "colour_CIELAB": {"L*": 89, "a*": -1, "b*": 1, "C*": 2}, "sunlight_absorbed_by_an_opaque_piece_percent": 25, "daylight_through_a_10_nm_film_percent": 15, "width_of_hyperbolic_range_eV": 0.0, "absorption_of_a_small_sphere_in_water_um2_per_um3": {"400 to 700 nm": 10, "700 to 1350 nm": 2.7}, "mean_interband_ε2_from_800_to_2500_nm": 72}, "structure": {"cell": {"a": 4.836, "b": 16.809, "c": 4.552}, "sites": [["Ca", "2a", 0, 0, 0], ["Bi", "2c", 0.5, 0, 0.5], ["Bi", "4i", 0, 0.3518, 0], ["Bi", "4j", 0, 0.18, 0.5]], "relaxed_in": "r²SCAN+rVV10", "starting_structure": "a calculated one from the Alexandria database"}, "ground_state": {"method": "r²SCAN+rVV10", "program": "dft", "energy_above_hull_meV_per_atom": 105, "magnetic_order": "none"}, "notes_on_the_results": {"notes": ["The free electrons' plasma energy is 5.20 eV (5.8 along a, 4.5 along b and 5.2 along c). The plasmon is given for light polarised along a, where the crystal conducts best. With the transitions between bands, the lowest plasmon lies at 13.88 eV, where that polarisation's ε₁ rises through zero and ε₂, with the free electrons' part, is 0.52.", "For light polarised along a, the ε₂ of the transitions between bands is already over 1 at 0.3 eV, the lowest energy that is looked at, so no onset is given. A clear window, in which it stays under 1 just above the plasmon, is looked for only where the plasmon lies under 5 eV.", "At 633 nm, by axis, ε is −24 + 27i along a, −8.4 + 32i along b and −22 + 28i along c. Depending on the polarisation, it reflects 77% along a, 66% along b and 75% along c, a contrast of 11 points.", "The absorption of a small sphere of it in water has no strong, clear peak between 0.5 and 5 eV, but rises to 118 μm² per μm³ by 5 eV. The sphere's plasmon needs ε₁ near −3.5 and a small ε₂."]}, "run_times": {"this_property": ["r²SCAN+rVV10 single point with independent-particle optics (6 atoms, 336 k-points, 168-point k-mesh for the optics, 100 bands, k·p interpolation between the k-points): 76 s on 4 vCPUs (AMD EPYC)."]}}